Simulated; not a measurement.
{"formula": "LiCaMnCl5", "space_group": "C2/c", "property": "magnetic ground state among collinear orders", "method": {"name": "r²SCAN+U+rVV10 (U = 1.7 eV on Mn)", "program": "dft", "known_error": "On oxides and halides with a U in our tests, it told rightly whether a magnet has a net moment or is an antiferromagnet in 158 of 184, missed measured ordered moments by 0.3 μB on average, and gave an order to 10 of 11 that really have none. Its competing phases and elements may have used any of our builds. Put on one zero, their energies agreed within 0.13 meV per atom in nine of ten, but about one magnetic run in fifty ended in another state."}, "notes": ["The moments are spins alone, and a site's is that within a sphere whose radius is about 0.4 of its atom's shortest bond.", "A label such as Cl3 counts that element's sites, in the structure's order.", "In our tests on five chlorides and bromides, the gap in r²SCAN with a U was up to 1.5 eV too narrow."], "caution": "Some of these results are doubtful; see the notes after them.", "values": {"magnetic_order": "antiferromagnetic", "kind_of_order_is_decided_in_this_method": false, "net_moment_μB_per_formula_unit": 0.0, "site_moments_μB": {"Mn": [4.34, -4.34], "Cl3": [0.03, -0.03]}, "list_of_orders": [{"order": "the ground state's order (spins opposed in all of the Mn–Mn pairs at 5.66 Å and all at 5.71 Å)", "energy_meV_per_magnetic_atom": -0.3}, {"order": "spins opposed in all of the Mn–Mn pairs at 5.66 Å and half at 5.71 Å", "energy_meV_per_magnetic_atom": -0.3}, {"order": "spins opposed in all of the Mn–Mn pairs at 5.66 Å and none at 5.71 Å", "energy_meV_per_magnetic_atom": -0.3}, {"order": "spins opposed in half of the Mn–Mn pairs at 5.66 Å and half at 5.71 Å", "energy_meV_per_magnetic_atom": -0.2}, {"order": "parallel spins", "energy_meV_per_magnetic_atom": 0}]}, "structure": {"cell": {"a": 10.189, "b": 10.222, "c": 10.114, "beta": 119.79}, "sites": [["Li", "4e", 0, 0.3063, 0.25], ["Ca", "4a", 0, 0, 0], ["Mn", "4e", 0, 0.6293, 0.25], ["Cl", "4e", 0, 0.0818, 0.25], ["Cl", "8f", 0.0316, 0.2613, 0.9686], ["Cl", "8f", 0.194, 0.4639, 0.3341]], "relaxed_in": "r²SCAN+U+rVV10 (U = 1.7 eV on Mn)", "starting_structure": "a calculated one from the Alexandria database"}, "ground_state": {"method": "r²SCAN+U+rVV10", "program": "dft", "energy_above_hull_meV_per_atom": 99}, "notes_on_the_results": {"notes": ["By their coarse meshes of k-points, the list's energies can be several meV off.", "The lowest orders that were compared lie within 1 meV per magnetic atom of each other, so in this method the crystal would order only below about 10 K, if at all, unless other pairs of spins couple more strongly.", "The magnetic order is undecided, since the lowest states are too close to rank with confidence. One of them has a net moment of 5.0 μB per formula unit, and the values are for another. Spins are opposed in all of the Mn–Mn pairs at 5.66 Å and in all at 5.71 Å. The spins form alternating (001) layers, 4.4 Å apart.", "This is the lowest state found from ten collinear starts. The list's distances and energies, per Mn, are from rougher runs with fewer k-points, on the structure relaxed from parallel spins. With the full k-points, and relaxed only where that promised a gain, this state lies 0.3 meV per Mn below parallel spins. Relaxing this order promised next to no gain, so its structure is the one to which the parallel start relaxed. The gap depends on the order: in r²SCAN+U+rVV10 and on the same k-points, another state, with a net moment of 5.0 μB per formula unit, has a gap that is 0.07 eV narrower. In the rougher runs, an opposed order at −0.2 meV per Mn has a gap in r²SCAN+U+rVV10 that is 0.14 eV wider than parallel spins'. The list leaves out further states, from −0.2 up."]}}